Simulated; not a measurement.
{"material": "amorphous Be₂La₂O₅ on Si₃Ge", "family": "amorphous insulators on silicon, germanium and other cubic channels", "design": {"channel": "Si3Ge", "host": "La", "guest": "Be", "share": 0.5, "nitrogen": 0}, "what": "one cell of amorphous Be₂La₂O₅", "formula": "Be24La24O60", "method": "Quenched from the melt with the learned potential PET-MAD, which also gave the vibrations, and relaxed with its cell in r²SCAN (our DFT code). The gap with vibrations is from one snapshot, so its difference from the gap at rest is noisy. A gap is at Γ. It passes over one filled level for every 20 anions, and up to as many empty ones that are spread over fewer than ten atoms. The optical permittivity is from r²SCAN in VASP.", "check_against_measurements": {"summary": "This method failed its check, against internal photoemission from one group on 12 channels and photoemission from seven groups on silicon. Between channels, a change in the insulator's conduction edge over the channel's valence edge was 0.68 eV off (root mean square), where 0.5 was allowed and predicting no change gives 0.70. A change of insulator was 0.69 eV off for electrons, against 0.64, and 0.87 for holes, against 0.92. Without silica, both were about twice as far off as predicting no change. Against internal photoemission, the conduction edges of insulators other than silica lay 0.5 eV too low on silicon, on average, and 0.5 eV too high on germanium. Barriers for holes were 0.7 eV too high on average, and Al₂O₃'s and HfO₂'s on silicon 0.9 to 2.3 eV too high. Nine of the alloy channels weren't compared, SiGe among them. The channel's gap, which the barrier for electrons subtracts, is unchecked, as are the density, the permittivity and the bonds.", "properties": {}}, "caveats": ["By our own rule, a cell is partly crystallised if its cations' strongest Bragg peak is over half a perfect crystal's. Glassy ones have 0.15 to 0.4 of it, and some lie between.", "The hybrid's gaps of these glasses can miss those of real films by about 2 eV either way. Silica's is 9.9 eV against a measured 8.9 (Afanas'ev and Stesmans, 2000)."], "quench_ps": 13.8, "partly_crystallised": false, "density_g_cm3": 5.137, "optical_permittivity_zz": 3.759, "gap_ev": {"r2scan": 4.198, "hse06": 5.265, "dielectric_dependent_pbe0": 6.152, "dielectric_dependent_pbe0_with_vibrations": 5.643}, "cations": {"Be": {"anions_around": 3.417, "median_bond_angstrom": 1.582}, "La": {"anions_around": 6.833, "median_bond_angstrom": 2.484}}, "largest_force_left_ev_angstrom": 0.037, "structure_from_learned_potential": {"lattice_angstrom": [[11.322, 0.0, 0.0], [0.0, 11.322, 0.0], [0.0, 0.0, 11.322]], "sites_fractional": [["O", 0.5911, 0.3814, 0.1148], ["O", 0.1423, 0.8459, 0.8077], ["Be", 0.7639, 0.4929, 0.5499], ["O", 0.6972, 0.395, 0.4392], ["O", 0.324, 0.7513, 0.9326], ["La", 0.8674, 0.4816, 0.3268], ["O", 0.1182, 0.3201, 0.9348], ["La", 0.7754, 0.128, 0.9896], ["O", 0.9747, 0.6527, 0.3221], ["Be", 0.2882, 0.7724, 0.2686], ["O", 0.2126, 0.5221, 0.8611], ["La", 0.0326, 0.7974, 0.1729], ["O", 0.5055, 0.5907, 0.0633], ["La", 0.6746, 0.7172, 0.6806], ["O", 0.7525, 0.6272, 0.4885], ["La", 0.8671, 0.3461, 0.7439], ["O", 0.4303, 0.4978, 0.74], ["La", 0.5, 0.9731, 0.2608], ["La", 0.4051, 0.2684, 0.0903], ["O", 0.6871, 0.9358, 0.599], ["O", 0.2963, 0.9008, 0.2351], ["O", 0.3474, 0.724, 0.3791], ["La", 0.3219, 0.8587, 0.5417], ["Be", 0.0429, 0.9841, 0.4772], ["La", 0.6611, 0.2559, 0.275], ["Be", 0.3543, 0.3546, 0.3417], ["O", 0.3255, 0.7093, 0.6938], ["La", 0.55, 0.6626, 0.3771], ["La", 0.5877, 0.4615, 0.8931], ["O", 0.5079, 0.8158, 0.7874], ["Be", 0.3252, 0.442, 0.8176], ["Be", 0.0241, 0.4055, 0.5305], ["La", 0.1155, 0.6585, 0.7195], ["Be", 0.4847, 0.1476, 0.4515], ["Be", 0.1016, 0.4459, 0.886], ["O", 0.4344, 0.9441, 0.0596], ["O", 0.2799, 0.1059, 0.1276], ["O", 0.1344, 0.4899, 0.5891], ["O", 0.634, 0.9886, 0.9354], ["Be", 0.5162, 0.0454, 0.0038], ["O", 0.3556, 0.0138, 0.7111], ["O", 0.7005, 0.4724, 0.679], ["La", 0.2911, 0.5724, 0.0497], ["Be", 0.7464, 0.8219, 0.2107], ["O", 0.6103, 0.8129, 0.209], ["O", 0.8428, 0.2927, 0.1554], ["O", 0.0528, 0.2894, 0.6249], ["Be", 0.5842, 0.5121, 0.1431], ["Be", 0.3781, 0.7701, 0.8077], ["O", 0.741, 0.1745, 0.7214], ["Be", 0.8954, 0.0082, 0.2835], ["O", 0.0777, 0.7141, 0.9896], ["O", 0.1744, 0.9232, 0.0344], ["Be", 0.6116, 0.9478, 0.4883], ["O", 0.5152, 0.63, 0.5779], ["O", 0.159, 0.0164, 0.5364], ["O", 0.8102, 0.7459, 0.1102], ["O", 0.439, 0.1194, 0.9063], ["La", 0.207, 0.0776, 0.3156], ["Be", 0.7702, 0.6176, 0.1372], ["O", 0.4679, 0.2543, 0.3478], ["La", 0.279, 0.1761, 0.5922], ["O", 0.8516, 0.1424, 0.3381], ["O", 0.314, 0.4098, 0.2105], ["La", 0.7934, 0.1121, 0.536], ["O", 0.9877, 0.4954, 0.8324], ["Be", 0.2966, 0.9603, 0.0972], ["Be", 0.1957, 0.2635, 0.8408], ["O", 0.5777, 0.1244, 0.1189], ["La", 0.9127, 0.7677, 0.4822], ["La", 0.0476, 0.9962, 0.7426], ["O", 0.8954, 0.73, 0.7095], ["O", 0.8434, 0.5191, 0.0804], ["Be", 0.1492, 0.3797, 0.662], ["O", 0.2357, 0.2733, 0.3936], ["Be", 0.3314, 0.0753, 0.8327], ["Be", 0.1815, 0.8135, 0.9422], ["O", 0.6128, 0.0758, 0.4245], ["Be", 0.9228, 0.1918, 0.225], ["O", 0.8205, 0.8896, 0.3001], ["Be", 0.1175, 0.3074, 0.3311], ["O", 0.6779, 0.5709, 0.2266], ["O", 0.2047, 0.1288, 0.8364], ["O", 0.5278, 0.8554, 0.4476], ["O", 0.127, 0.7433, 0.5241], ["La", 0.0903, 0.1288, 0.0344], ["O", 0.3782, 0.053, 0.4378], ["O", 0.2054, 0.684, 0.2097], ["La", 0.2, 0.5702, 0.3998], ["O", 0.6816, 0.6477, 0.879], ["O", 0.7716, 0.3425, 0.9345], ["O", 0.946, 0.0965, 0.8866], ["O", 0.2542, 0.3365, 0.7393], ["La", 0.8905, 0.658, 0.9142], ["O", 0.485, 0.1987, 0.5863], ["O", 0.3871, 0.4669, 0.427], ["Be", 0.4184, 0.6125, 0.6693], ["O", 0.0619, 0.2227, 0.2392], ["O", 0.9175, 0.0603, 0.1459], ["Be", 0.8178, 0.3869, 0.0564], ["O", 0.8943, 0.4466, 0.55], ["O", 0.029, 0.9629, 0.3437], ["O", 0.0492, 0.408, 0.3877], ["La", 0.5538, 0.7863, 0.994], ["O", 0.3897, 0.3992, 0.9371], ["La", 0.526, 0.3998, 0.5605], ["La", 0.5627, 0.0388, 0.7441], ["O", 0.938, 0.9708, 0.5608]]}, "structure_after_r2scan": {"lattice_angstrom": [[11.284, 0.213, 0.006], [0.213, 11.339, 0.249], [0.006, 0.249, 11.403]], "sites_fractional": [["O", 0.5883, 0.3852, 0.1166], ["O", 0.1248, 0.8501, 0.8127], ["Be", 0.7607, 0.485, 0.5537], ["O", 0.687, 0.3982, 0.4442], ["O", 0.3219, 0.76, 0.9302], ["La", 0.868, 0.4878, 0.3372], ["O", 0.1332, 0.3216, 0.9371], ["La", 0.7716, 0.1259, 0.9967], ["O", 0.9799, 0.6515, 0.3294], ["Be", 0.2916, 0.7705, 0.271], ["O", 0.2115, 0.5264, 0.8585], ["La", 0.0308, 0.8003, 0.1716], ["O", 0.4976, 0.5974, 0.0697], ["La", 0.6758, 0.711, 0.679], ["O", 0.7577, 0.6222, 0.4857], ["La", 0.8715, 0.3365, 0.7522], ["O", 0.4326, 0.5042, 0.7456], ["La", 0.5014, 0.9777, 0.2548], ["La", 0.4005, 0.2725, 0.0977], ["O", 0.6871, 0.9344, 0.5957], ["O", 0.3002, 0.9, 0.2365], ["O", 0.3521, 0.7168, 0.3812], ["La", 0.3291, 0.8563, 0.5344], ["Be", 0.044, 0.9802, 0.4837], ["La", 0.6595, 0.2644, 0.2781], ["Be", 0.3477, 0.3467, 0.3418], ["O", 0.3248, 0.7177, 0.6968], ["La", 0.5591, 0.6639, 0.3764], ["La", 0.5891, 0.4657, 0.8995], ["O", 0.509, 0.8163, 0.7852], ["Be", 0.328, 0.4469, 0.8218], ["Be", 0.0261, 0.3986, 0.5347], ["La", 0.1138, 0.6653, 0.7168], ["Be", 0.4829, 0.1448, 0.4409], ["Be", 0.1056, 0.4472, 0.8866], ["O", 0.4339, 0.9484, 0.0566], ["O", 0.2787, 0.1063, 0.1274], ["O", 0.1252, 0.4928, 0.5911], ["O", 0.6373, 0.9875, 0.9364], ["Be", 0.5164, 0.049, 0.9992], ["O", 0.3569, 0.0148, 0.7115], ["O", 0.701, 0.4726, 0.6829], ["La", 0.2837, 0.5792, 0.0503], ["Be", 0.7494, 0.8179, 0.2055], ["O", 0.6132, 0.8132, 0.2065], ["O", 0.8367, 0.2841, 0.152], ["O", 0.0693, 0.2864, 0.6324], ["Be", 0.58, 0.5149, 0.145], ["Be", 0.3771, 0.7783, 0.8063], ["O", 0.7358, 0.1791, 0.7138], ["Be", 0.8965, 0.0036, 0.2845], ["O", 0.0816, 0.7122, 0.9973], ["O", 0.1731, 0.9262, 0.0352], ["Be", 0.6132, 0.9484, 0.4839], ["O", 0.5107, 0.6321, 0.5753], ["O", 0.1607, 0.0184, 0.5338], ["O", 0.8135, 0.739, 0.1104], ["O", 0.4412, 0.1232, 0.8982], ["La", 0.2005, 0.0714, 0.3154], ["Be", 0.7711, 0.6112, 0.1319], ["O", 0.4614, 0.2456, 0.3285], ["La", 0.2798, 0.1777, 0.5855], ["O", 0.8498, 0.1353, 0.3352], ["O", 0.3042, 0.4162, 0.2155], ["La", 0.7866, 0.1146, 0.5337], ["O", 0.9865, 0.4916, 0.836], ["Be", 0.2958, 0.962, 0.0973], ["Be", 0.2076, 0.2652, 0.841], ["O", 0.5762, 0.1273, 0.1112], ["La", 0.9145, 0.7729, 0.4807], ["La", 0.0514, 0.0151, 0.7418], ["O", 0.8903, 0.7214, 0.7043], ["O", 0.8423, 0.5127, 0.0747], ["Be", 0.1562, 0.3831, 0.666], ["O", 0.2327, 0.2612, 0.387], ["Be", 0.3346, 0.0764, 0.8303], ["Be", 0.179, 0.8187, 0.9428], ["O", 0.6124, 0.0741, 0.4144], ["Be", 0.9214, 0.189, 0.2244], ["O", 0.8244, 0.884, 0.2909], ["Be", 0.1145, 0.3058, 0.3279], ["O", 0.679, 0.5659, 0.2231], ["O", 0.2072, 0.1311, 0.8361], ["O", 0.5359, 0.8537, 0.444], ["O", 0.1261, 0.7479, 0.5241], ["La", 0.0904, 0.1345, 0.0317], ["O", 0.3788, 0.0501, 0.4341], ["O", 0.2076, 0.6884, 0.2134], ["La", 0.1994, 0.5671, 0.4001], ["O", 0.6848, 0.6483, 0.8819], ["O", 0.7666, 0.3392, 0.936], ["O", 0.9437, 0.1232, 0.8805], ["O", 0.2663, 0.3413, 0.741], ["La", 0.8946, 0.6561, 0.9147], ["O", 0.4876, 0.1953, 0.5726], ["O", 0.3744, 0.4418, 0.4408], ["Be", 0.4188, 0.6192, 0.672], ["O", 0.0569, 0.2256, 0.2385], ["O", 0.9256, 0.0556, 0.147], ["Be", 0.8153, 0.3824, 0.0552], ["O", 0.8896, 0.4252, 0.5504], ["O", 0.026, 0.9547, 0.3528], ["O", 0.0507, 0.4042, 0.3927], ["La", 0.5512, 0.7879, 0.9934], ["O", 0.3918, 0.4058, 0.9432], ["La", 0.5216, 0.398, 0.5759], ["La", 0.5648, 0.0365, 0.7431], ["O", 0.9396, 0.9756, 0.5678]]}, "run_times": ["r²SCAN and HSE06 on the channel's crystal in our DFT code (8 atoms): 120 s on 16 vCPUs (Intel Xeon).", "melt, quench and vibrations of the glass with PET-MAD, 6 runs (108 atoms): 2,300 to 4,019 s each on 4 vCPUs (AMD EPYC).", "r²SCAN relaxation of the glass in our DFT code, 6 runs (108 atoms): 173 to 615 s each on 16 vCPUs (AMD EPYC, Intel Xeon).", "levels of the glass in our DFT code, once with HSE06 and twice with dielectric-dependent PBE0, 6 runs (108 atoms): 226 to 389 s each on 16 vCPUs (AMD EPYC, Intel Xeon).", "melt and quench of the insulator on the channel with PET-MAD, 10 runs (230 atoms): 471 to 2,095 s each on 16 vCPUs (AMD EPYC, Intel Xeon).", "r²SCAN relaxation of the stack in our DFT code, 10 runs (230 atoms): 203 to 580 s each on 16 vCPUs (Intel Xeon)."]}